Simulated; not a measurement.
{"formula": "ScInSe2", "space_group": "R3m", "property": "spontaneous polarisation and its reversal", "method": {"name": "r²SCAN+rVV10, with a search for a non-polar structure from which the Berry phase could be followed, at 0 K", "program": "The DFT code, with our own scripts for that search", "known_error": "The error of these figures isn't known, since our tests against measurement counted no such run."}, "caution": "Some of these results are doubtful; see the notes after them.", "structure": {"cell": {"a": 3.869, "c": 23.192}, "sites": [["Sc", "3a", 0, 0, 0], ["In", "3a", 0, 0, 0.168], ["Se", "3a", 0, 0, 0.3999], ["Se", "3a", 0, 0, 0.6007]], "relaxed_in": "r²SCAN+rVV10", "starting_structure": "a calculated one from the Alexandria database"}, "values": {"spontaneous_polarisation_μC_per_cm2": null, "switching_barrier_upper_bound_meV_per_atom": null, "polar_well_depth_upper_bound_meV_per_atom": null, "ideal_switching_field_upper_bound_MV_per_cm": null}, "ground_state": {"method": "r²SCAN+rVV10", "program": "dft", "energy_above_hull_meV_per_atom": 46, "magnetic_order": "none"}, "notes_on_the_results": {"notes": ["This run failed a check, so its figures are only in these notes, as calculated, and aren't given as values. In r²SCAN+rVV10 the crystal's own gap is only 0.07 eV, which is too small for us to rely on a Berry phase.", "No polarisation or barrier is given. The reference is a non-polar structure halfway to the reversed crystal, but a point on the way to it couldn't be calculated. Each atom is taken straight to a nearby place of its kind in the reversed copy, so routes on which a group turns far, and most on which layers slide, aren't tried.", "Relaxed with its symmetry held, the reference has space group R-3m, and came out 9.7 meV per atom below the crystal.", "With its own axes and origin, it has a = 3.896 Å and c = 22.826 Å, with Sc at 3a (0, 0, 0), In at 3b (0, 0, 0.5) and Se at 6c (0, 0, 0.2665).", "The calculations for this reference didn't settle, so no depth is given for the polar well.", "The reference lies below the crystal, so the crystal is at best metastable.", "The remaining notes are on the crystal's structure and ground state.", "Another structure of this formula, one built by analogy with a form of TlScSe₂, in space group R-3m, lies 10 meV per atom below the crystal.", "In r²SCAN+rVV10, a gap as narrow as this crystal's is often half the real one, or less."]}, "run_times": {"this_property": ["r²SCAN+rVV10 relaxation, 2 runs (4 atoms, 192 k-points): 11 s (4 steps) and 14 s (8 steps) on 4 vCPUs (AMD EPYC).", "r²SCAN+rVV10 relaxation (4 atoms, 400 k-points, 4 steps): 7 s on 16 vCPUs (AMD EPYC).", "r²SCAN+rVV10 single point with band energies, 2 runs (4 atoms, 240 k-points): 6 s (bands at 18 k-points) and 13 s (bands at 314 k-points) on 4 vCPUs (AMD EPYC).", "r²SCAN+rVV10 single point with Berry-phase polarisation, 3 runs (4 atoms, 10×10×10 k-mesh): 53 to 67 s each on 4 vCPUs (AMD EPYC), summing to 3.1 min.", "r²SCAN+rVV10 single point with Berry-phase polarisation, stopped by an error, 2 runs (4 atoms, 10×10×10 k-mesh): 15 to 17 s each on 16 vCPUs (AMD EPYC).", "Together these used 26 vCPU-minutes."]}}